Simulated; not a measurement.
{"formula": "MgSO4", "space_group": "Pnma", "property": "doping limits", "method": {"name": "r²SCAN supercells of the charged native defects, at one k-point, corrected for their size, and set against HSE06's band edges", "program": "VASP 6.6.1, with our DFT code for the band edges and the permittivity, and pydefect 0.10.1 for the correction", "known_error": "Where two crystals' limits differed by 0.75 eV or more, the one with the lower value had reached the higher measured carrier density in 26 of 26 p-type pairs, mostly against three oxides, and 36 of 47 n-type ones, and in wide gaps the limits can be too hopeful by 0.7 eV or more."}, "notes": ["The limits are from vacancies of Mg, S and O; the vacancy of a whole SO₄ ion; interstitial Mg, S and O; the antisites O on Mg, O on S, Mg on O, S on O, S on Mg and Mg on S. Net charges are in brackets, with any spin. With its electrons paired, each is taken at its usual charges, or, if it has none, at growing charges of both signs, up to one that is too great for it, and beyond 4 only as far as its ions' full charges lead. Unpaired electrons are tried where one of those states has a level for them. A listed state needn't be the defect's stable one anywhere in the gap, and at a high charge may include carriers that the host traps beside it. No molecular ion was calculated as an interstitial. The supercell has 96 atoms, and its images lie 10.9 Å apart. There, at one mean-value k-point, away from Γ, VASP relaxed 125 defect structures with PBEsol, and then, with r²SCAN, each defect's best at each charge that it held. A relaxation stops, often at its first step in the second functional, once it is predicted to gain under 4 meV more in the first or 8 meV in the second, and that gain is counted. One that runs out of steps may have up to 50 meV left. The size correction (after Kumagai and Oba) uses a static permittivity of 6.6 to 9.5 by axis.", "A limit is the Fermi level at which the first of these native defects costs nothing, and says nothing of whether a dopant dissolves or is shallow.", "The remaining notes are on the crystal's structure and ground state.", "The gap in r²SCAN is typically 20 to 30% too narrow, by our tests."], "caution": "Some of these results are doubtful; see the notes after them.", "values": {"host_band_gap_eV": 7.84, "p_type_limit_above_valence_band_eV": 1.25, "n_type_limit_below_conduction_band_eV": null, "growth_for_these_limits": "the best for each doping", "are_only_lower_bounds": true}, "structure": {"cell": {"a": 8.611, "b": 6.66, "c": 4.756}, "sites": [["Mg", "4a", 0, 0, 0], ["S", "4c", 0.1788, 0.25, 0.476], ["O", "4c", 0.1244, 0.25, 0.7728], ["O", "4c", 0.3529, 0.25, 0.4613], ["O", "8d", 0.1249, 0.0674, 0.3367]], "relaxed_in": "r²SCAN", "starting_structure": "a measured one from the Crystallography Open Database"}, "ground_state": {"method": "r²SCAN", "program": "our DFT code", "energy_above_hull_meV_per_atom": 5, "magnetic_order": "none"}, "notes_on_the_results": {"notes": ["Aligned by the mean electrostatic potential, HSE06's valence-band top lies 0.87 eV below r²SCAN's, and its conduction-band bottom 0.37 eV above r²SCAN's, whose gap is 6.59 eV with the supercell's settings. The chemical potentials are bounded by the crystal's competing phases, calculated in our DFT code with r²SCAN at 0 K, and by O₂ at 1000 K and 1 bar, with free energies from CODATA and the NIST-JANAF tables. Any lower form of its own formula is ignored.", "p-type limit: 1.25 eV, counted from the valence-band top into the gap. With the Fermi level there, interstitial Mg (2+) costs nothing. This is in the growth that favours p-type doping most, with chemical potentials, counted from the elements at 0 K, of −6.38 eV for Mg, −1.92 eV for S and −1.10 eV for O, in equilibrium with O₂ gas at 1000 K and 1 bar and solid MgS₂O₇ from the Materials Project.", "In that growth, with the Fermi level at the valence-band top, the formation energies, in the order in which the donors would pin it, are −2.49 eV for interstitial Mg (2+), −1.89 eV for the O vacancy (2+), −1.47 eV for the SO₄ vacancy (2+), −2.17 eV for Mg on O (4+), −0.96 eV for Mg on O (3+, spin 1/2), −0.30 eV for Mg on O (2+), −0.35 eV for interstitial S (4+), 0.31 eV for interstitial S (3+, spin 1/2), 0.64 eV for S on O (4+), 0.24 eV for the O vacancy (+, spin 1/2), 2.02 eV for S on O (6+), 1.08 eV for S on O (3+, spin 1/2), 1.81 eV for S on O (5+, spin 1/2), 0.81 eV for S on Mg (2+), 1.19 eV for S on O (2+), 2.35 eV for interstitial Mg (+, spin 1/2), 2.50 eV for S on Mg (+, spin 1/2), 2.80 eV for S on O (+, spin 1/2), 4.01 eV for the SO₄ vacancy (+, spin 1/2), 5.78 eV for Mg on O (+, spin 1/2), 5.88 eV for O on Mg (+, spin 1/2) and 10.36 eV for O on S (+, spin 1/2). Where a defect costs more at a greater charge, by these energies it never takes that charge with the Fermi level in the gap. Interstitial Mg (2+) has 6 O at 2.05 to 2.30 Å.", "n-type limit: not settled, since a calculation gave no energy for interstitial O (2−), which might pin first. The structures that did settle put it at 2.92 eV or more, counted from the conduction-band bottom into the gap. With the Fermi level at that value, the Mg vacancy (2−) costs nothing. This is with chemical potentials, counted from the elements at 0 K, of −3.69 eV for Mg, 0.00 eV for S and −2.25 eV for O, in equilibrium with elemental S and solid MgO from the Materials Project.", "In that growth, with the Fermi level at the conduction-band bottom, the formation energies, in the order in which the acceptors would pin it, are −5.84 eV for the Mg vacancy (2−), −7.50 eV for O on Mg (4−), −4.14 eV for O on Mg (3−, spin 1/2), −2.27 eV for S on O (2−), −4.49 eV for Mg on S (4−), −4.42 eV for S on O (4−), −2.92 eV for S on O (3−, spin 1/2), −1.96 eV for Mg on S (3−, spin 1/2), −2.07 eV for O on S (5−, spin 1/2), −0.43 eV for Mg on O (4−), −0.29 eV for O on S (4−), −0.12 eV for O on Mg (2−), 0.86 eV for Mg on O (3−, spin 1/2), 0.34 eV for the Mg vacancy (−, spin 1/2), 0.63 eV for S on O (−, spin 1/2), 2.25 eV for O on S (3−, spin 1/2), 1.69 eV for Mg on O (2−), 6.48 eV for O on S (2−), 3.68 eV for O on Mg (−, spin 1/2), 5.15 eV for Mg on O (−, spin 1/2) and 9.51 eV for O on S (−, spin 1/2). For the S vacancy (6−), a lower form of O on S (4−), O on S (6−), O on S (8−) and Mg on O (5−) there is only a rough estimate from PBEsol, by which each would pin the Fermi level later. Around the Mg vacancy (2−), its 6 nearest O (at first 1.98 to 2.26 Å away) move about 0.15 Å outwards.", "HSE06 often falls short in a gap this wide. DD-RSH-CAM, a hybrid whose exact exchange follows the crystal's screening in r²SCAN, puts the band edges 10.8 eV apart, by our DFT code and without spin–orbit coupling. In oxides that is often 0.5 eV or more too wide. With its edges in place of HSE06's, the same defects would give a p-type limit of 3.34 eV. That can't be trusted across so large a difference, but the limits from HSE06 are probably too hopeful.", "Interstitial S (6+), interstitial S (5+), O on Mg (2+), O on S (2+), S on O (8+), S on O (7+), S on Mg (4+) and S on Mg (3+) are left out, since each doesn't hold that charge here, and takes electrons from the valence band or from distant atoms. Whether a defect holds a charge was tested only in PBEsol or r²SCAN, so a state that is left out might be held with the Fermi level between r²SCAN's band edge and HSE06's. One of the runs for each of O on S (6−), O on S (8−), Mg on O (4−) and S on O (4−) gave no usable energy, so a cheaper form may have been missed. A hole or an electron in a wide orbital that is made of a band's own states is taken to move with that band's edge from r²SCAN to HSE06. The formation energies above include that change, which is 0.87 eV for O on Mg (+, spin 1/2).", "The remaining notes are on the crystal's structure and ground state.", "The crystal lies 5 meV per atom above another structure of this formula, a measured one (COD 2300128) in space group Cmcm."]}, "run_times": {"this_property": ["Our DFT code, r²SCAN single point (24 atoms, 36 k-points): 7 s on 4 vCPUs (Intel Xeon).", "Our DFT code, HSE06 single point with band energies (24 atoms, 24 k-points, bands at 2 k-points): 49 s on 16 vCPUs (Intel Xeon).", "Our DFT code, r²SCAN single point with band energies (24 atoms, 90 k-points, bands at 4 k-points): 18 s on 4 vCPUs (Intel Xeon).", "Our DFT code, r²SCAN DFPT Γ-point phonons, permittivity and Born charges with their ground state (24 atoms, 36 k-points, further k-points of its own for the field's response): 1.9 min on 4 vCPUs (Intel Xeon 6975P-C).", "pydefect, finite-size charge corrections, 164 runs: 1 to 4 s each on 4 vCPUs, summing to 6.8 min.", "Our DFT code, r²SCAN DFPT permittivity and Born charges with their ground state (24 atoms, 36 k-points, further k-points of its own for the field's response): 38 s on 16 vCPUs (AMD EPYC).", "Our DFT code, RPA@r²SCAN dielectric matrix at one q-point with its ground state (24 atoms, 2 k-points, 1,138 empty bands, 150 eV screening cutoff): 45 s on 16 vCPUs (Intel Xeon).", "Our DFT code, DD-RSH-CAM single point (24 atoms, 24 k-points): 45 s on 16 vCPUs (Intel Xeon).", "Our DFT code, DD-RSH-CAM's screened stand-in single point with band energies (24 atoms, 24 k-points, bands at 2 k-points): 76 s on 16 vCPUs (Intel Xeon).", "Its runs, timed or not, include those on the perfect crystal, and any on an element, but not those behind its hull of competing phases."]}}